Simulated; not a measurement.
{"series": "Capture at the levels of B_Si–Ga_Si in α-quartz SiO₂", "what_changes": "the charge", "about": "These values are gathered from the members' own records, and the series may have further members that aren't given here. A pair of members is compared in the methods that have both. The methods disagree on it if two put it in opposite orders, each by more than any stated margin, and it's otherwise too close to tell if one is within that margin. Signs are counted likewise. A percentage is null where the mean size is within the margin. Agreement between methods doesn't show that they're right.", "quantities": [{"quantity": "the level above the valence band, in eV", "methods_and_checks": ["DFT, in supercells of 120 to 224 sites, with the screened hybrid HSE06, r²SCAN with 1/ε∞ of exact exchange (DD-r²SCAN), the middle-range hybrid HISS and plain r²SCAN. Each has its own band edges and its own curves, along the line between the two charges' minima. A small v is a vacancy. HSE06's levels passed their lab check, missing 55 measured ones, mostly in Si, Ge and GaN, by 0.13 eV on average (10% of the gap), while HISS's and r²SCAN's failed it. HSE06's differences within a host missed by 0.14 eV, nearly their own mean size, its only three in oxides were about 0.4 eV too shallow, and no gate oxide or silicon nitride was checked."], "members": [{"member": "(0/-1)", "note": "Its own record has further notes.", "HSE06": 1.99, "DD-r²SCAN": 3.31, "HISS": 2.55, "r²SCAN": 0.94}, {"member": "(-1/-2)", "note": "Its own record has further notes.", "HSE06": 3.64, "DD-r²SCAN": 5.54, "HISS": 4.35, "r²SCAN": 2.81}], "agreement": {"margin": 0.03, "all methods": {"on_each_member's_sign": {"disagree": 0}, "on_each_pair's_order": {"disagree": 0}}, "DD-r²SCAN against HSE06": {"on_each_member's_sign": {"disagree": 0}, "on_each_pair's_order": {"disagree": 0}, "mean_difference": 1.61, "mean_absolute_difference_as_percent_of_the_mean_size": 57.2, "mean_absolute_difference_in_changes_between_members_as_percent_of_their_mean_size": 35.2}, "HISS against HSE06": {"on_each_member's_sign": {"disagree": 0}, "on_each_pair's_order": {"disagree": 0}, "mean_difference": 0.635, "mean_absolute_difference_as_percent_of_the_mean_size": 22.6, "mean_absolute_difference_in_changes_between_members_as_percent_of_their_mean_size": 9.1}, "r²SCAN against HSE06": {"on_each_member's_sign": {"disagree": 0}, "on_each_pair's_order": {"disagree": 0}, "mean_difference": -0.94, "mean_absolute_difference_as_percent_of_the_mean_size": 33.4, "mean_absolute_difference_in_changes_between_members_as_percent_of_their_mean_size": 13.3}}}, {"quantity": "the mean of the two charges' relaxation energies, in eV", "methods_and_checks": ["DFT, in supercells of 120 to 224 sites, with the screened hybrid HSE06, r²SCAN with 1/ε∞ of exact exchange (DD-r²SCAN), the middle-range hybrid HISS and plain r²SCAN. Each has its own band edges and its own curves, along the line between the two charges' minima. A small v is a vacancy. These missed their lab check: 20 in HSE06, mostly in GaN, were too large by 0.17 eV on average (53% of their mean), as an offset and not a factor, though changes within a host were good to 28%."], "members": [{"member": "(0/-1)", "note": "Its own record has further notes.", "HSE06": 4.01, "DD-r²SCAN": 4.95, "HISS": 4.76, "r²SCAN": 3.22}, {"member": "(-1/-2)", "note": "Its own record has further notes.", "HSE06": 1.35, "DD-r²SCAN": 1.6, "HISS": 1.55, "r²SCAN": 1.13}], "agreement": {"margin": 0.03, "all methods": {"on_each_member's_sign": {"disagree": 0}, "on_each_pair's_order": {"disagree": 0}}, "DD-r²SCAN against HSE06": {"on_each_member's_sign": {"disagree": 0}, "on_each_pair's_order": {"disagree": 0}, "mean_difference": 0.595, "mean_absolute_difference_as_percent_of_the_mean_size": 22.2, "mean_absolute_difference_in_changes_between_members_as_percent_of_their_mean_size": 25.9}, "HISS against HSE06": {"on_each_member's_sign": {"disagree": 0}, "on_each_pair's_order": {"disagree": 0}, "mean_difference": 0.475, "mean_absolute_difference_as_percent_of_the_mean_size": 17.7, "mean_absolute_difference_in_changes_between_members_as_percent_of_their_mean_size": 20.7}, "r²SCAN against HSE06": {"on_each_member's_sign": {"disagree": 0}, "on_each_pair's_order": {"disagree": 0}, "mean_difference": -0.505, "mean_absolute_difference_as_percent_of_the_mean_size": 18.8, "mean_absolute_difference_in_changes_between_members_as_percent_of_their_mean_size": 21.4}}}, {"quantity": "the classical barrier to capturing an electron, in eV, where the level is in the gap and the curves give one under 2.5", "methods_and_checks": ["DFT, in supercells of 120 to 224 sites, with the screened hybrid HSE06, r²SCAN with 1/ε∞ of exact exchange (DD-r²SCAN), the middle-range hybrid HISS and plain r²SCAN. Each has its own band edges and its own curves, along the line between the two charges' minima. A small v is a vacancy. These missed their lab check: half of 16 in HSE06 were 0.12 to 2.3 eV where the measured activation energy is under 0.09, so a high one doesn't show that the real capture is slow."], "members": [{"member": "(0/-1)", "note": "Its own record has further notes.", "HSE06": 0.01, "HISS": 0.01, "r²SCAN": 0.05}, {"member": "(-1/-2)", "note": "Its own record has further notes."}]}, {"quantity": "the classical barrier to capturing a hole, in eV, where the level is in the gap and the curves give one under 2.5", "methods_and_checks": ["DFT, in supercells of 120 to 224 sites, with the screened hybrid HSE06, r²SCAN with 1/ε∞ of exact exchange (DD-r²SCAN), the middle-range hybrid HISS and plain r²SCAN. Each has its own band edges and its own curves, along the line between the two charges' minima. A small v is a vacancy. These missed their lab check: half of 16 in HSE06 were 0.12 to 2.3 eV where the measured activation energy is under 0.09, so a high one doesn't show that the real capture is slow."], "members": [{"member": "(0/-1)", "note": "Its own record has further notes.", "DD-r²SCAN": 0.06, "r²SCAN": 0.06}, {"member": "(-1/-2)", "note": "Its own record has further notes. HSE06's, HISS's and r²SCAN's rest on an extended curve."}]}]}